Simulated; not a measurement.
{"formula": "CsCuS4", "space_group": "P2_12_12_1", "property": "infrared spectrum", "method": {"name": "r²SCAN+rVV10, from the harmonic vibrations at Γ and the Born charges, with the response to a field in r²SCAN", "program": "dft", "known_error": "In our tests of r²SCAN on 200 measured infrared and Raman lines of 41 crystals, half of the frequencies were within 1.6% and nine in ten within 7%, soft ones worst, but no intensity was compared with a measurement."}, "notes": ["By symmetry, the optical modes are 18A, seen in Raman spectra alone; and 17B1 + 17B2 + 17B3, seen in both Raman and infrared spectra.", "Only a few kinds of bond are examined in naming a mode's motion, so it may also stretch others.", "The lines are at their harmonic, transverse frequencies. Stability away from Γ wasn't calculated. Intensities are areas, averaged over directions and for a mole of the formula as it's written. A relative one has the largest as 100, and is null where symmetry forbids the line. Brackets give the direction of the field that is absorbed. Only the main shares of the kinetic energy are given.", "The remaining notes are on the crystal's structure and ground state.", "r²SCAN+rVV10 puts Cu's and Ag's filled d levels too high, so such a compound's gap is typically 0.6 to 1.1 eV too narrow, and can close."], "caution": "Some of these results are doubtful; see the notes after them.", "values": {"infrared_active_lines": 51, "strongest_line_cm-1": 481, "its_intensity_km_per_mol": 73.8, "total_intensity_km_per_mol": 368, "highest_polar_longitudinal_frequency_cm-1": 485, "lines": [{"frequency_cm-1": 22, "symmetry": "B1 (∥ c)", "relative_intensity": 0, "raman_active": true, "kinetic_energy": "Cs 40%, S 39%, Cu 21%"}, {"frequency_cm-1": 30, "symmetry": "A", "relative_intensity": null, "raman_active": true, "kinetic_energy": "Cs 46%, S 37%, Cu 17%"}, {"frequency_cm-1": 34, "symmetry": "A", "relative_intensity": null, "raman_active": true, "kinetic_energy": "Cs 48%, S 41%"}, {"frequency_cm-1": 40, "symmetry": "A", "relative_intensity": null, "raman_active": true, "kinetic_energy": "Cs 67%, S 22%"}, {"frequency_cm-1": 41, "symmetry": "B1 (∥ c)", "relative_intensity": 0, "raman_active": true, "kinetic_energy": "Cs 93%"}, {"frequency_cm-1": 42, "symmetry": "B3 (∥ a)", "relative_intensity": 2, "raman_active": true, "kinetic_energy": "Cs 75%, S 19%"}, {"frequency_cm-1": 44, "symmetry": "B2 (∥ b)", "relative_intensity": 3, "raman_active": true, "kinetic_energy": "Cs 92%"}, {"frequency_cm-1": 48, "symmetry": "B2 (∥ b)", "relative_intensity": 0, "raman_active": true, "kinetic_energy": "Cu 49%, S 46%"}, {"frequency_cm-1": 55, "symmetry": "A", "relative_intensity": null, "raman_active": true, "kinetic_energy": "Cs 73%, S 18%"}, {"frequency_cm-1": 58, "symmetry": "B1 (∥ c)", "relative_intensity": 0, "raman_active": true, "kinetic_energy": "S 55%, Cu 27%, Cs 18%"}, {"frequency_cm-1": 58, "symmetry": "B3 (∥ a)", "relative_intensity": 10, "raman_active": true, "kinetic_energy": "Cs 39%, S 35%, Cu 25%"}, {"frequency_cm-1": 65, "symmetry": "B2 (∥ b)", "relative_intensity": 6, "raman_active": true, "kinetic_energy": "Cs 84%"}, {"frequency_cm-1": 68, "symmetry": "B2 (∥ b)", "relative_intensity": 3, "raman_active": true, "kinetic_energy": "S 43%, Cu 29%, Cs 28%"}, {"frequency_cm-1": 74, "symmetry": "B1 (∥ c)", "relative_intensity": 8, "raman_active": true, "kinetic_energy": "Cu 40%, Cs 38%, S 22%"}, {"frequency_cm-1": 76, "symmetry": "B3 (∥ a)", "relative_intensity": 1, "raman_active": true, "kinetic_energy": "Cs 69%, S 24%"}, {"frequency_cm-1": 80, "symmetry": "B3 (∥ a)", "relative_intensity": 4, "raman_active": true, "kinetic_energy": "Cs 56%, Cu 30%"}, {"frequency_cm-1": 80, "symmetry": "B2 (∥ b)", "relative_intensity": 21, "raman_active": true, "kinetic_energy": "S 47%, Cs 37%, Cu 16%"}, {"frequency_cm-1": 81, "symmetry": "B1 (∥ c)", "relative_intensity": 0, "raman_active": true, "kinetic_energy": "S 50%, Cs 35%"}, {"frequency_cm-1": 84, "symmetry": "A", "relative_intensity": null, "raman_active": true, "kinetic_energy": "Cu 54%, Cs 30%, S 16%"}, {"frequency_cm-1": 98, "symmetry": "B3 (∥ a)", "relative_intensity": 1, "raman_active": true, "kinetic_energy": "S 56%, Cu 37%"}, {"frequency_cm-1": 98, "symmetry": "A", "relative_intensity": null, "raman_active": true, "kinetic_energy": "S 65%, Cu 27%"}, {"frequency_cm-1": 104, "symmetry": "B2 (∥ b)", "relative_intensity": 0, "raman_active": true, "kinetic_energy": "S 74%, Cu 18%"}, {"frequency_cm-1": 106, "symmetry": "B3 (∥ a)", "relative_intensity": 0, "raman_active": true, "kinetic_energy": "S 67%, Cu 25%"}, {"frequency_cm-1": 110, "symmetry": "B1 (∥ c)", "relative_intensity": 35, "raman_active": true, "kinetic_energy": "S 56%, Cs 27%, Cu 16%"}, {"frequency_cm-1": 112, "symmetry": "A", "relative_intensity": null, "raman_active": true, "kinetic_energy": "S 52%, Cu 28%, Cs 20%"}, {"frequency_cm-1": 118, "symmetry": "A", "relative_intensity": null, "raman_active": true, "kinetic_energy": "S 51%, Cu 44%"}, {"frequency_cm-1": 119, "symmetry": "B3 (∥ a)", "relative_intensity": 5, "raman_active": true, "kinetic_energy": "S 50%, Cu 48%"}, {"frequency_cm-1": 129, "symmetry": "B2 (∥ b)", "relative_intensity": 0, "raman_active": true, "kinetic_energy": "S 63%, Cu 36%"}, {"frequency_cm-1": 130, "symmetry": "B1 (∥ c)", "relative_intensity": 13, "raman_active": true, "kinetic_energy": "S 61%, Cu 33%"}, {"frequency_cm-1": 159, "symmetry": "B1 (∥ c)", "relative_intensity": 0, "raman_active": true, "kinetic_energy": "S 76%, Cu 23%"}, {"frequency_cm-1": 160, "symmetry": "A", "relative_intensity": null, "raman_active": true, "kinetic_energy": "S 94%"}, {"frequency_cm-1": 160, "symmetry": "B2 (∥ b)", "relative_intensity": 0, "raman_active": true, "kinetic_energy": "S 75%, Cu 25%"}, {"frequency_cm-1": 163, "symmetry": "B3 (∥ a)", "relative_intensity": 16, "raman_active": true, "kinetic_energy": "S 90%"}, {"frequency_cm-1": 167, "symmetry": "B1 (∥ c)", "relative_intensity": 0, "raman_active": true, "kinetic_energy": "S 75%, Cu 25%"}, {"frequency_cm-1": 167, "symmetry": "B2 (∥ b)", "relative_intensity": 11, "raman_active": true, "kinetic_energy": "S 76%, Cu 22%"}, {"frequency_cm-1": 177, "symmetry": "A", "relative_intensity": null, "raman_active": true, "kinetic_energy": "S 55%, Cu 45%"}, {"frequency_cm-1": 178, "symmetry": "B3 (∥ a)", "relative_intensity": 5, "raman_active": true, "kinetic_energy": "S 57%, Cu 43%"}, {"frequency_cm-1": 201, "symmetry": "B2 (∥ b)", "relative_intensity": 0, "raman_active": true, "kinetic_energy": "S 58%, Cu 42%"}, {"frequency_cm-1": 202, "symmetry": "B1 (∥ c)", "relative_intensity": 8, "raman_active": true, "kinetic_energy": "S 59%, Cu 41%"}, {"frequency_cm-1": 218, "symmetry": "A", "relative_intensity": null, "raman_active": true, "kinetic_energy": "S 94%"}, {"frequency_cm-1": 219, "symmetry": "B3 (∥ a)", "relative_intensity": 6, "raman_active": true, "kinetic_energy": "S 90%"}, {"frequency_cm-1": 226, "symmetry": "A", "relative_intensity": null, "raman_active": true, "kinetic_energy": "S 78%, Cu 21%"}, {"frequency_cm-1": 228, "symmetry": "B3 (∥ a)", "relative_intensity": 12, "raman_active": true, "kinetic_energy": "S 82%, Cu 18%"}, {"frequency_cm-1": 236, "symmetry": "B2 (∥ b)", "relative_intensity": 12, "raman_active": true, "kinetic_energy": "S 79%, Cu 21%"}, {"frequency_cm-1": 237, "symmetry": "B1 (∥ c)", "relative_intensity": 3, "raman_active": true, "kinetic_energy": "S 79%, Cu 21%"}, {"frequency_cm-1": 251, "symmetry": "B3 (∥ a)", "relative_intensity": 0, "raman_active": true, "kinetic_energy": "S 95%"}, {"frequency_cm-1": 252, "symmetry": "A", "relative_intensity": null, "raman_active": true, "kinetic_energy": "S 94%"}, {"frequency_cm-1": 266, "symmetry": "B1 (∥ c)", "relative_intensity": 3, "raman_active": true, "kinetic_energy": "S 94%"}, {"frequency_cm-1": 267, "symmetry": "B2 (∥ b)", "relative_intensity": 0, "raman_active": true, "kinetic_energy": "S 95%"}, {"frequency_cm-1": 272, "symmetry": "B3 (∥ a)", "relative_intensity": 1, "raman_active": true, "kinetic_energy": "S 88%"}, {"frequency_cm-1": 273, "symmetry": "A", "relative_intensity": null, "raman_active": true, "kinetic_energy": "S 89%"}, {"frequency_cm-1": 279, "symmetry": "B2 (∥ b)", "relative_intensity": 3, "raman_active": true, "kinetic_energy": "S 96%"}, {"frequency_cm-1": 279, "symmetry": "B1 (∥ c)", "relative_intensity": 0, "raman_active": true, "kinetic_energy": "S 96%"}, {"frequency_cm-1": 289, "symmetry": "B3 (∥ a)", "relative_intensity": 2, "raman_active": true, "kinetic_energy": "S 95%"}, {"frequency_cm-1": 289, "symmetry": "A", "relative_intensity": null, "raman_active": true, "kinetic_energy": "S 95%"}, {"frequency_cm-1": 290, "symmetry": "B1 (∥ c)", "relative_intensity": 0, "raman_active": true, "kinetic_energy": "S 95%"}, {"frequency_cm-1": 290, "symmetry": "B2 (∥ b)", "relative_intensity": 3, "raman_active": true, "kinetic_energy": "S 95%"}, {"frequency_cm-1": 355, "symmetry": "B2 (∥ b)", "relative_intensity": 17, "raman_active": true, "kinetic_energy": "S 99%", "motion": "stretches S–S"}, {"frequency_cm-1": 357, "symmetry": "B1 (∥ c)", "relative_intensity": 2, "raman_active": true, "kinetic_energy": "S 99%", "motion": "stretches S–S"}, {"frequency_cm-1": 360, "symmetry": "A", "relative_intensity": null, "raman_active": true, "kinetic_energy": "S 99%", "motion": "stretches S–S"}, {"frequency_cm-1": 361, "symmetry": "B3 (∥ a)", "relative_intensity": 85, "raman_active": true, "kinetic_energy": "S 99%", "motion": "stretches S–S"}, {"frequency_cm-1": 411, "symmetry": "B1 (∥ c)", "relative_intensity": 3, "raman_active": true, "kinetic_energy": "S 100%", "motion": "stretches S–S"}, {"frequency_cm-1": 411, "symmetry": "B3 (∥ a)", "relative_intensity": 4, "raman_active": true, "kinetic_energy": "S 100%", "motion": "stretches S–S"}, {"frequency_cm-1": 411, "symmetry": "A", "relative_intensity": null, "raman_active": true, "kinetic_energy": "S 100%", "motion": "stretches S–S"}, {"frequency_cm-1": 411, "symmetry": "B2 (∥ b)", "relative_intensity": 36, "raman_active": true, "kinetic_energy": "S 100%", "motion": "stretches S–S"}, {"frequency_cm-1": 481, "symmetry": "A", "relative_intensity": null, "raman_active": true, "kinetic_energy": "S 100%", "motion": "stretches S–S"}, {"frequency_cm-1": 481, "symmetry": "B3 (∥ a)", "relative_intensity": 100, "raman_active": true, "kinetic_energy": "S 100%", "motion": "stretches S–S"}, {"frequency_cm-1": 482, "symmetry": "B2 (∥ b)", "relative_intensity": 46, "raman_active": true, "kinetic_energy": "S 100%", "motion": "stretches S–S"}, {"frequency_cm-1": 483, "symmetry": "B1 (∥ c)", "relative_intensity": 3, "raman_active": true, "kinetic_energy": "S 100%", "motion": "stretches S–S"}]}, "structure": {"cell": {"a": 5.208, "b": 8.713, "c": 13.472}, "sites": [["Cs", "4a", 0.1633, 0.0713, 0.3353], ["Cu", "4a", 0.0338, 0.1423, 0.0623], ["S", "4a", 0.0682, 0.568, 0.9239], ["S", "4a", 0.1212, 0.706, 0.5926], ["S", "4a", 0.1506, 0.3597, 0.8486], ["S", "4a", 0.1818, 0.9007, 0.0963]], "relaxed_in": "r²SCAN+rVV10", "starting_structure": "a measured one from the Crystallography Open Database"}, "ground_state": {"method": "r²SCAN+rVV10", "program": "dft", "energy_above_hull_meV_per_atom": 5, "magnetic_order": "none"}, "notes_on_the_results": {"notes": ["The second strongest line, at 361 cm⁻¹, is 85% as strong as the strongest, so a small error could make them change places.", "The Born charges, as means over directions and each element's atoms, are 1.44 for Cs, 0.16 for Cu and −0.40 for S. A line's dipole needn't follow from the mean Born charges, since their principal values run from 1.18 to 1.74 for Cs, from −0.07 to 0.43 for Cu and from −1.77 to 1.46 for S."]}, "run_times": {"this_property": ["r²SCAN+rVV10 finite-difference Γ-point phonons with their ground state (24 atoms, 30 k-points): 5.9 min on 16 vCPUs (Intel Xeon).", "r²SCAN DFPT permittivity and Born charges with their ground state (24 atoms, 30 k-points, further k-points of its own for the field's response): 71 s on 16 vCPUs (AMD EPYC).", "Together these used 1.9 vCPU-hours."]}}